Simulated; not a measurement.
{"formula": "YNiGe", "space_group": "Pnma", "property": "phonon-limited electrical resistivity", "method": {"name": "Harmonic phonons and their coupling to the electrons by linear response in r²SCAN, without spin–orbit coupling, and then the Boltzmann equation, whose result our own script scales to the converged plasma energy", "program": "dft", "known_error": "In our tests it gave 0.35 to 1.6 times the measured resistivities of 37 compounds, and typically 0.85 times."}, "notes": ["The mesh of phonons stands for a supercell 11 Å wide. The electrons' smearing of 0.4 eV, with which the phonons were calculated, can hide a weak charge-density wave. For the sums over the Fermi surface, the phonons and their coupling were interpolated onto a much denser mesh.", "The resistivity that is given without an axis is the inverse of the conductivity's mean over directions, the mean free path is a mean too, and the plasma energy a root mean square.", "The mean free path isn't scaled to the converged plasma energy, and its convergence with the mesh for the Fermi surface wasn't checked. With an eighth of the points on the mesh for the Fermi surface, the resistivity comes out within 1%, and the wire's differs by under 1%. The full mesh's density of states is within 3% of the converged one. The phonons' own mesh wasn't refined. At q = (0, 0, 0.5), q = (0, 0.5, 0.5), q = (0.5, 0, 0.5) and q = (0.5, 0.5, 0.5) in the reciprocal axes of the cell that is given, where a distortion would double the primitive cell, the phonons are merely interpolated, so an instability there could be missed.", "In our tests on 20 superconductors, λ in r²SCAN was typically 1.5 times the value inferred from experiment."], "values": {"resistivity_300K_microohm_cm": 39, "resistivity_by_axis_300K_microohm_cm": {"a": 52, "b": 27, "c": 46}, "resistivity_rise_300K_percent_per_K": 0.36, "resistivity_77K_microohm_cm": 6.5, "resistivity_of_8nm_wire_along_best_of_three_axes_300K_microohm_cm": 39, "current_weighted_mean_free_path_300K_nm": 4.9, "drude_lifetime_300K_fs": 9.6, "electronic_thermal_conductivity_by_wiedemann_franz_300K_W_per_m_K": 19, "plasma_energy_eV": 3.6, "plasma_energy_by_axis_eV": {"a": 3.2, "b": 4.3, "c": 3.3}, "root_mean_square_fermi_speed_1e6_m_per_s": 0.4, "states_of_both_spins_at_fermi_level_per_eV_per_atom": 0.54, "electron_phonon_coupling_lambda": 0.43, "transport_electron_phonon_coupling": 0.44, "phonon_energy_below_which_half_of_the_transport_coupling_lies_meV": 15, "phonon_energy_below_which_half_of_the_resistivity_at_77K_lies_meV": 14}, "structure": {"cell": {"a": 6.933, "b": 4.208, "c": 7.252}, "sites": [["Y", "4c", 0.0076, 0.25, 0.2074], ["Ni", "4c", 0.3089, 0.25, 0.9191], ["Ge", "4c", 0.1978, 0.25, 0.5888]], "relaxed_in": "r²SCAN", "starting_structure": "a calculated one from the Materials Project"}, "ground_state": {"method": "r²SCAN", "program": "dft", "energy_above_hull_meV_per_atom": 0, "magnetic_order": "none"}, "notes_on_the_results": {"notes": ["In μΩ cm, the resistivity is 1207 times the transport coupling, λ_tr, over the square of the plasma energy in eV, times 0.97 for how fully 300 K excites the phonons, and times 0.99 for the rest: the current favours the states that scatter least, and the bands change within kT of the Fermi level. The rise with temperature and the value at 77 K are by Ziman's formula, which at 77 K lay 10 to 80% above the full Boltzmann equation in our tests.", "The wire is a square one along b, the best of three directions at right angles, whose walls scatter every electron diffusely. Wires in other directions may differ: in our two tests on cubic metals, they gave up to 7% more in NiAl, and about twice as much in ReO₃."]}, "run_times": {"this_property": ["r²SCAN single point, 2 runs (12 atoms): 8 s (48 k-points) and 28 s (400 k-points) on 4 vCPUs (AMD EPYC).", "r²SCAN relaxation (12 atoms, 180 k-points, 2 steps): 9 s on 16 vCPUs (AMD EPYC).", "r²SCAN DFPT electron–phonon coupling with its ground state, Boltzmann resistivity and Eliashberg equations (12 atoms, 216 k-points, 8-point q-mesh, 4,096-point fine k- and q-mesh): 87 min on 60 vCPUs (Intel Xeon).", "Together these used 87 vCPU-hours."]}}